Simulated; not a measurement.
{"formula": "Lu2ZrO5", "space_group": "Cmcm", "property": "quasiparticle band gap", "method": {"name": "G₀W₀ from r²SCAN with the DFT code's correction for the incomplete basis and the self-energy's off-diagonal terms, without phonons or spin–orbit coupling, but for the values that name the coupling", "program": "The DFT code, with the basis correction and the off-diagonal terms from", "known_error": "In our tests on 3 compounds of Lu, G₀W₀ from r²SCAN with the basis correction and the self-energy's diagonal alone was 0.5 eV (8%) wider than the one measured band gap, of 5.79 eV. It lay from 0 to 0.12 eV below the 2 measured optical gaps, which excitons can lower, and differed from them by 4% in the median. Spin–orbit coupling was included in 2 of those tests. This record also has the off-diagonal terms, which usually narrow the gaps of Lu's oxides. With them and with spin–orbit coupling, in one compound of Lu, G₀W₀ from r²SCAN was 0.1 eV (1%) wider than the one measured band gap, of 5.79 eV."}, "notes": ["For the gap with spin–orbit coupling, each band edge is moved as the coupling moves it in r²SCAN.", "r²SCAN puts lutetium's filled 4f level too high, so the change that the coupling makes there may be far too large.", "Excitons absorb light below this gap: by some tens of meV in a covalent semiconductor, by up to several tenths of an eV in an oxide, and by 1 to 4 eV where molecular ions or separate groups, such as NO₂⁻ or VO₄³⁻, hold them.", "Coordinates of k are in the reciprocal axes of the conventional cell."], "structure": {"cell": {"a": 4.059, "b": 10.937, "c": 10.772}, "sites": [["Lu", "8f", 0, 0.1397, 0.0641], ["Zr", "4c", 0, 0.8201, 0.25], ["O", "4c", 0, 0.2556, 0.25], ["O", "8f", 0, 0.0481, 0.6182], ["O", "8f", 0, 0.2948, 0.5828]], "relaxed_in": "r²SCAN", "starting_structure": "a calculated one, made by putting other elements into a structure from the Materials Project or the Crystallography Open Database and relaxing it with the learned potential PET-OMat"}, "values": {"band_gap_eV": 6.39, "gap_type": "indirect", "valence_top_at": "near k = (0.32, 0, 0)", "conduction_bottom_at": "Γ", "least_direct_gap_eV": 6.53, "least_direct_gap_at": "Γ", "numerical_error_eV": 0.26, "quasiparticle_weight_at_valence_top": 0.77, "quasiparticle_weight_at_conduction_bottom": 0.85, "gap_between_the_same_states_in_r²SCAN_eV": 4.54, "gap_between_the_same_states_with_bare_exchange_eV": 15.4, "band_gap_with_spin_orbit_eV": 6.26, "least_direct_gap_with_spin_orbit_eV": 6.35}, "ground_state": {"method": "r²SCAN", "program": "dft", "energy_above_hull_meV_per_atom": 37, "band_gap_eV": 4.54, "magnetic_order": "none"}, "notes_on_the_results": {"notes": ["On 24 k-points, with the screening and the empty bands cut off at 100 eV, G₀W₀'s gap is an unconverged 6.10 eV between the two states that form the edges with the basis correction, but before the bands mix. Extrapolating the mesh, from 12 and 24 points, changes that by 0.00 eV. The DFT code's own correction for the incomplete basis, taken from two further runs on that finer mesh, one without it and one with it and with the program's own choice of bands and screening cutoff, changes it by +0.65 eV. The self-energy's off-diagonal terms, which let the bands mix, are from one more run on that mesh, and change the gap by −0.36 eV. An edge lies between the mesh's points, where the correction is interpolated. The numerical error is about ±0.26 eV, mostly from the basis. The basis's share of that error isn't measured for this crystal, but is taken as 40% of the correction, and at least 0.25 eV. That of the mixing isn't estimated, and is left out.", "Where r²SCAN mixes Lu's filled 4f levels into the valence top, the off-diagonal terms can undo part of that and raise the top, though no second code has checked by how much.", "The weights Z, the gaps between the same states and any remark on the bands' order are for the states before they mix.", "The compact f levels of Lu converge very slowly with the basis in GW, so where they form a band edge, the gap rests on the DFT code's correction for that basis, and may be off by a few tenths of an eV. Its accuracy isn't established for Lu, where the error may be larger.", "The quasiparticle equation is linearised, but for the off-diagonal terms' effect, which is the difference between its roots with and without them. The weights Z are from the runs without the basis correction.", "The DFT code gives the quasiparticle levels and their correction for the basis, and our own scripts extrapolate them in k-points and interpolate them onto a denser mesh of k-points."]}, "run_times": {"this_property": ["G₀W₀@r²SCAN quasiparticle energies with their ground state (16 atoms, 12 k-points, 635 bands, 100 eV screening cutoff): 64 s on 4 vCPUs (AMD EPYC).", "G₀W₀@r²SCAN quasiparticle energies with their ground state (16 atoms, 24 k-points, 635 bands, 100 eV screening cutoff): 40 s on 16 vCPUs (AMD EPYC).", "r²SCAN single point with band energies, 2 runs (16 atoms, 48 k-points): 5 s (bands at 1 k-point) and 9 s (bands at 8 k-points) on 4 vCPUs.", "G₀W₀@r²SCAN quasiparticle energies without the basis correction, with their ground state (16 atoms, 24 k-points, 635 bands, 100 eV screening cutoff): 2.0 min on 4 vCPUs (Intel Xeon).", "G₀W₀@r²SCAN quasiparticle energies with the basis correction, with their ground state (16 atoms, 24 k-points, 473 bands, 101 eV screening cutoff): 2.5 min on 4 vCPUs (Intel Xeon).", "G₀W₀@r²SCAN quasiparticle energies with the basis correction and off-diagonal terms, with their ground state (16 atoms, 24 k-points, 473 bands, 101 eV screening cutoff): 4.3 min on 4 vCPUs (Intel Xeon).", "r²SCAN+SOC single point with band energies (16 atoms, 48 k-points, with a search for the band edges over many further k-points): 17 s on 16 vCPUs (AMD EPYC).", "Together these used 55 vCPU-minutes."]}}